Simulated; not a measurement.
{"guest": "Ge", "face": "C54-TiSi₂(131)", "about": "Ge in place of Si, from the face inwards. That bears on whether it gathers at the face of a growing film of TiSi2, or is buried in it. The face was cut from the crystal with a = 4.81, b = 8.27, c = 8.54 Å, with Si and Ti outermost.", "method": "Plane-wave PAW DFT in VASP 6.6.1, with its usual datasets at 450 eV. rev-vdW-DF2 made the structures, from the proposals of the learned potential PET-MAD. RPBE, BEEF-vdW and r²SCAN+rVV10 are single points on those, with all lengths scaled to each one's own lattice. The face is an ideal one, in a small cell with no other defect, and energies are electronic unless they say otherwise. The slab is Ti20Si40, 9.8 Å thick with its lowest 18 atoms held, in a cell of 0.74 nm² by 23.3 Å. Its k-mesh is 3×2 shifted for structures and 4×4 shifted for energies, which are extrapolated from a Gaussian smearing of 0.2 eV, and have a dipole correction. The slab's runs have no spin, and each state was tested for a magnet from one start in rev-vdW-DF2. Against rev-vdW-DF2's, lengths are +0.7% in RPBE, -0.1% in BEEF-vdW, -0.4% in r²SCAN+rVV10. The guest is counted from solid Ge, and the atom that it replaces from solid Si, which needn't be in equilibrium with this compound.", "search": "One Si atom was replaced in each of 4 of its planes. At each site, PET-MAD relaxed 32 starts up to 1.5 Å off the site, and DFT the lowest one or two that stayed within 2.4 Å of it and left the other atoms on theirs. Any structure in which whole planes of the film had slid was set aside, even if lower, since these values are for the unfaulted film. The guest may be lower between the atoms, on top of the face, or where a neighbour has filled the site, none of which is sought here, and nor is any barrier.", "known_errors": ["Our check against measurements, mostly quoted ones, had only lone atoms in pure metals, with no halogen and only two on a lattice site. It added the interstitials' zero-point energies. For the deepest H's energy against the enthalpy of solution in the bulk, in 14 cases (H), rev-vdW-DF2 was off by a mean 0.11 eV (24% of their mean size), and by 21% in the changes between them, which met our mark. The first figure is 42% in RPBE, 52% in BEEF-vdW and 23% in r²SCAN+rVV10. For the face's state against the deepest, beside the enthalpy of segregation, in 15 cases (C, S, Si and H), rev-vdW-DF2 was off by a mean 0.29 eV (23% of their mean size), and by 56% in the changes between them, which missed our mark. The first figure is 25% in RPBE, 25% in BEEF-vdW and 30% in r²SCAN+rVV10. Those on a lattice site were off by 0.70 eV (50%) and 0.75 eV (79%), against measurements that we had marked beforehand as weak.", "In random samples, the differences between a case's states and tops moved by a mean 0.01 eV (1% of their mean size) and at most 0.10 eV, in 174 cases, with two more k-points each way in rev-vdW-DF2. Lone atoms' formation energies then moved by a mean 0.01 eV (1% of their mean size) and at most 0.14 eV, in 171 cases. The Bader charges' grid wasn't tested.", "Our DFT code, a second code with its own datasets, differed on the energies between states and tops by a mean 0.02 eV (1% of their mean size) and at most 0.14 eV, in 122 cases, and in r²SCAN+rVV10 by a mean 0.02 eV (1% of their mean size) and at most 0.15 eV, in 122 cases. It didn't repeat the formation energies.", "On lattice sites, a larger slab moved those differences in rev-vdW-DF2 by a mean 0.11 eV (13% of their mean size) and at most 0.53 eV, in 18 cases, and the formation energies by a mean 0.09 eV (5% of their mean size) and at most 0.59 eV, in 20 cases.", "Between the atoms, a larger slab moved those differences in rev-vdW-DF2 by a mean 0.08 eV (4% of their mean size) and at most 0.37 eV, in 9 cases, and the formation energies by a mean 0.05 eV (4% of their mean size) and at most 0.20 eV, in 9 cases.", "With three times the starts, on the same potential, 1 of 119 states and 1 of 15 tops were new or over 0.05 eV lower."], "sites": [{"site_under_the_outermost_atoms_Å": 0.0, "the_guest_lies": "in the site", "formation_energy_eV": {"rev-vdW-DF2": -0.18, "RPBE": -0.13, "BEEF-vdW": -0.16, "r²SCAN+rVV10": -0.16, "range": "0.05 eV, 32% of their mean size", "signs": "agree"}, "energy_over_that_at_4.6_Å_eV": {"rev-vdW-DF2": -0.45, "RPBE": -0.46, "BEEF-vdW": -0.54, "r²SCAN+rVV10": -0.41, "range": "0.13 eV, 28% of their mean size", "signs": "agree"}, "in_rev-vdW-DF2": {"move_off_the_site_Å": 0.2, "height_over_the_clean_face's_outermost_atoms_Å": 0.19, "nearest_neighbours_Å": {"Ti": [2.56, 2.62, 2.84, 2.86], "Si": [2.67, 2.74, 2.96, 3.06]}, "bader_charge_e": -0.61, "largest_move_of_a_film_atom_Å": 0.08, "it_and_its_neighbours_Å": "Ge 0.00 0.00 0.19; Ti 0.83 2.28 -0.61; Ti -1.26 -2.16 -0.61; Si 1.39 -2.13 -0.63; Si -2.73 -0.04 -0.07; Ti -1.27 0.56 -2.30; Ti 2.85 -0.11 -0.06; Si 1.47 0.53 -2.32; Si -1.88 2.30 -0.54"}}, {"site_under_the_outermost_atoms_Å": 0.5, "the_guest_lies": "in the site", "formation_energy_eV": {"rev-vdW-DF2": 0.03, "RPBE": 0.07, "BEEF-vdW": 0.08, "r²SCAN+rVV10": 0.03, "range": "0.05 eV, of values near zero", "signs": "too near zero to tell"}, "energy_over_that_at_4.6_Å_eV": {"rev-vdW-DF2": -0.25, "RPBE": -0.26, "BEEF-vdW": -0.3, "r²SCAN+rVV10": -0.23, "range": "0.07 eV, 27% of their mean size", "signs": "agree"}, "in_rev-vdW-DF2": {"move_off_the_site_Å": 0.13, "height_over_the_clean_face's_outermost_atoms_Å": -0.43, "nearest_neighbours_Å": {"Si": [2.56, 2.61, 2.89, 2.95, 3.1], "Ti": [2.59, 2.61, 2.76, 2.84]}, "bader_charge_e": -0.5, "largest_move_of_a_film_atom_Å": 0.11, "it_and_its_neighbours_Å": "Ge 0.00 0.00 -0.43; Si -0.77 -2.40 0.03; Ti -1.49 2.08 -0.04; Si 1.40 2.17 -0.03; Ti 0.66 -1.71 -2.28; Ti 2.75 0.01 -0.61; Ti -1.39 0.65 -2.82; Si 1.37 0.66 -2.89; Si -2.94 0.06 -0.61; Si 2.01 -2.32 0.00"}}, {"site_under_the_outermost_atoms_Å": 2.8, "the_guest_lies": "in the site", "formation_energy_eV": {"rev-vdW-DF2": 0.33, "RPBE": 0.39, "BEEF-vdW": 0.44, "r²SCAN+rVV10": 0.33, "range": "0.11 eV, 30% of their mean size", "signs": "agree"}, "energy_over_that_at_4.6_Å_eV": {"rev-vdW-DF2": 0.05, "RPBE": 0.06, "BEEF-vdW": 0.06, "r²SCAN+rVV10": 0.07, "range": "0.02 eV, of values near zero", "signs": "agree"}, "in_rev-vdW-DF2": {"move_off_the_site_Å": 0.01, "height_over_the_clean_face's_outermost_atoms_Å": -2.82, "nearest_neighbours_Å": {"Si": [2.55, 2.58, 2.69, 2.82, 2.83], "Ti": [2.57, 2.59, 2.72, 2.77, 2.82]}, "bader_charge_e": -0.59, "largest_move_of_a_film_atom_Å": 0.09, "it_and_its_neighbours_Å": "Ge 0.00 0.00 -2.82; Si 1.36 2.09 -2.31; Ti 0.68 -1.73 -4.59; Si -0.78 -2.40 -2.30; Ti -1.42 2.11 -2.29; Si 1.26 -0.60 -0.52; Ti -1.41 -0.64 -0.59; Ti 2.77 0.02 -2.81; Ti -1.39 0.67 -5.18; Si -2.82 0.04 -2.88; Si 1.38 0.66 -5.20"}}, {"site_under_the_outermost_atoms_Å": 4.6, "the_guest_lies": "in the site", "formation_energy_eV": {"rev-vdW-DF2": 0.27, "RPBE": 0.33, "BEEF-vdW": 0.38, "r²SCAN+rVV10": 0.26, "range": "0.12 eV, 39% of their mean size", "signs": "agree"}, "in_rev-vdW-DF2": {"move_off_the_site_Å": 0.01, "height_over_the_clean_face's_outermost_atoms_Å": -4.58, "nearest_neighbours_Å": {"Ti": [2.56, 2.56, 2.77, 2.77, 2.79], "Si": [2.59, 2.6, 2.74, 2.81, 2.83]}, "bader_charge_e": -0.58, "largest_move_of_a_film_atom_Å": 0.06, "it_and_its_neighbours_Å": "Ge 0.00 0.00 -4.58; Ti 0.70 2.39 -5.17; Ti -1.39 -2.07 -5.17; Si -0.73 1.77 -2.83; Si 1.41 -2.10 -5.18; Si 1.35 -0.67 -2.29; Ti 2.77 -0.01 -4.58; Ti -1.41 -0.63 -2.28; Ti -1.39 0.64 -6.91; Si -2.81 0.00 -4.60; Si 1.37 0.66 -6.97"}}], "doubts": ["Some of these results are doubtful; see the notes after them."], "notes_on_the_results": {"doubts": ["The state at 0.5 Å may be a magnet, as its test with spin gave no usable energy."]}, "run_times": ["rev-vdW-DF2 single points on a crystal at several volumes in VASP, 3 runs (2 to 6 atoms): 395 to 784 s each on 16 vCPUs (AMD EPYC).", "RPBE single points on a crystal at several volumes in VASP, 3 runs (2 to 6 atoms): 23 to 281 s each on 16 vCPUs (AMD EPYC).", "BEEF-vdW single points on a crystal at several volumes in VASP, 3 runs (2 to 6 atoms): 395 to 917 s each on 16 vCPUs (AMD EPYC).", "r²SCAN+rVV10 single points on a crystal at several volumes in VASP, 3 runs (2 to 6 atoms): 207 to 1,004 s each on 16 vCPUs (AMD EPYC).", "a search with the learned potential PET-MAD, 5 runs (60 atoms): 36 to 93 s each on 16 vCPUs (AMD EPYC).", "rev-vdW-DF2 relaxation of a slab in VASP, with the learned potential PET-MAD choosing the steps, 6 runs (60 atoms): 890 to 1,630 s each on 16 vCPUs (AMD EPYC, Intel Xeon).", "rev-vdW-DF2 single point on a slab in VASP, with Bader's charges by critic2, 5 runs (60 atoms): 597 to 3,235 s each on 16 vCPUs (AMD EPYC, Intel Xeon).", "RPBE, BEEF-vdW and r²SCAN+rVV10 single points on a slab in VASP, 5 runs (60 atoms): 2,307 to 6,482 s each on 16 vCPUs (AMD EPYC, Intel Xeon).", "rev-vdW-DF2 test for spin in VASP, 5 runs (60 atoms): 1,679 to 6,613 s each on 16 vCPUs (AMD EPYC, Intel Xeon)."]}